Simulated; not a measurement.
{"material": "AlN with Ga on 8.33% of the cation sites and Gd on 8.33% of the cation sites, stress-free", "series": ["AlN with 4 X on cation sites and 4 Gd on cation sites, in a cell of 48 formula units, stress-free: the element X changes", "AlN with 4 Ga on cation sites and 4 X on cation sites, in a cell of 48 formula units, stress-free: the element X changes", "AlN with n Ga on cation sites and n Gd on cation sites, in a cell of 48 formula units, stress-free: the number n changes"], "method": "Plane-wave PAW DFT in our DFT code, with static nuclei, in a neutral periodic cell of 48 formula units, Al40Ga4Gd4N48. Structures were searched with the learned potential PET-MAD, which also proposed the steps, and relaxed on r²SCAN+rVV10's forces at the k-point (¼, ¼, ¼). Values in r²SCAN, PBEsol and LDA are each relaxed again in that functional, on its own lattice, and HSE06's are single points on the r²SCAN+rVV10 structures. Energies, gaps and charges are taken on four k-points that include Γ, after a search for lower electronic states, which also tries spin in the main method, and in the others if the gap is narrow. A gap is between the last filled and the first empty level there, a defect's included. The smooth cutoff is centred at 570 eV, or 510 eV in HSE06. The cell's size and c/a are free, and it keeps its hexagonal or cubic shape. The cations are in one fixed quasi-random arrangement. The 4f shell of Gd is held in the core. Coordinations are Hoppe's effective ones, with their weighted bond lengths. The layered structure is the wurtzite's own cell, relaxed with each column's mean buckling held at zero, so it needn't be a minimum. Rock salt and zinc blende have a quasi-random arrangement of their own. Two cells' levels are lined up by the mean electrostatic potential at their N atoms. There is no vibrational, surface or interface energy.", "known_errors": ["The checks against measurements give mean differences, for r²SCAN+rVV10 unless another method is named. Our marks were set beforehand. A value's is in brackets, and changes between compositions or stresses have to be within 50% of their size, with 80% going the right way.", "The lattice constant a, against AlScN and GaScN films: 0.8% off on 13 values (mark 1%); the changes are 31% off; 9 of 9 go the right way. This met our marks.", "The ratio c/a, against AlScN, AlBN, GaScN and ZnMgO films: 0.9% off on 20 values (mark 1.5%); the changes are 33% off; 12 of 12 go the right way. This met our marks.", "The HSE06 gap, against AlScN, AlBN, AlYN and ZnMgO films: 12% off on 13 values (mark 10%); the changes are 39% off; 7 of 8 go the right way. This missed our marks.", "The dopant's share past which rock salt is lower than wurtzite, against where it first appears in films: 33% off on 4 values (mark 25%). This missed our marks. It's 49% against 35 to 40% in AlScN, 37% against 58% in ZnMgO, and 19% against 30% in AlCrN.", "Other dopants weren't checked, nor the effects of vacancies or strain.", "VASP's r²SCAN+rVV10 differs by 1% on 7 energies (of 339 meV per formula unit on average).", "In undoped crystals, on 33 energies (of 350 meV per formula unit on average), the differences from the RPA are 3% for r²SCAN+rVV10, 5% for r²SCAN, 9% for PBEsol, 6% for LDA and 4% for HSE06.", "A doped cell's stress-free phases are searched twice, the second time harder. So a lower form may remain.", "Another quasi-random arrangement of the dopants changed 36 energies between phases by 5% on average, and 27 meV per formula unit at most."], "energy_over_the_wurtzite_phase_meV_per_formula_unit": {"layered hexagonal (held flat)": {"r²SCAN+rVV10": 264.4, "r²SCAN": 273.7, "PBEsol": 223.6, "LDA": 224.9, "HSE06": 261.2, "methods_agree_on_the_sign": "yes"}, "rock salt": {"r²SCAN+rVV10": 422.2, "r²SCAN": 465.0, "PBEsol": 322.6, "LDA": 317.1, "HSE06": 421.6, "methods_agree_on_the_sign": "yes"}, "zinc blende": {"r²SCAN+rVV10": 49.0, "r²SCAN": 49.2, "PBEsol": 45.9, "LDA": 46.5, "HSE06": 53.4, "methods_agree_on_the_sign": "yes"}}, "lowest_of_these": {"r²SCAN+rVV10": "wurtzite", "r²SCAN": "wurtzite", "PBEsol": "wurtzite", "LDA": "wurtzite", "HSE06": "wurtzite"}, "changes": {"from": "AlN, stress-free", "the layered hexagonal (held flat) phase's energy over the wurtzite phase's, in meV per formula unit": {"r²SCAN+rVV10": 47.0, "r²SCAN": 46.3, "PBEsol": 38.9, "LDA": 43.7, "HSE06": 45.3, "methods_agree_on_the_sign": "yes"}, "the rock salt phase's energy over the wurtzite phase's, in meV per formula unit": {"r²SCAN+rVV10": 121.3, "r²SCAN": 122.8, "PBEsol": 113.9, "LDA": 123.1, "HSE06": 131.2, "methods_agree_on_the_sign": "yes"}, "the zinc blende phase's energy over the wurtzite phase's, in meV per formula unit": {"r²SCAN+rVV10": 1.1, "r²SCAN": 0.9, "PBEsol": 1.4, "LDA": 1.4, "HSE06": 1.1, "methods_agree_on_the_sign": "too close to tell"}, "the wurtzite phase's gap, in eV": {"r²SCAN+rVV10": -1.13, "r²SCAN": -1.13, "PBEsol": -1.0, "LDA": -1.09, "HSE06": -1.1, "methods_agree_on_the_sign": "yes"}, "the wurtzite phase's last filled and first empty levels, in eV": {"HSE06": [0.47, -0.63]}}, "phases": {"wurtzite": {"search": "PET-MAD relaxed 51 starts, of which 51 kept this phase, and r²SCAN+rVV10 refined 2.", "r²SCAN+rVV10": {"a_A": 3.17, "c_A": 5.066, "c_over_a": 1.598, "mean_u": 0.3823, "least_and_most_buckling_of_a_column_A": [0.4, 0.67], "volume_per_cation_site_A3": 22.04, "by_element": {"Al": {"coordination": 4.0, "bond_A": 1.9, "bader_charge_e": 2.5}, "Ga": {"coordination": 4.0, "bond_A": 1.963, "bader_charge_e": 1.64}, "Gd": {"coordination": 4.0, "bond_A": 2.207, "bader_charge_e": 1.84}, "N": {"coordination": 3.8, "bond_A": 1.911, "bader_charge_e": -2.37}}}, "r²SCAN": {"a_A": 3.175, "c_A": 5.074}, "PBEsol": {"a_A": 3.177, "c_A": 5.071}, "LDA": {"a_A": 3.152, "c_A": 5.031}, "gap_eV": {"r²SCAN+rVV10": 3.76, "r²SCAN": 3.77, "PBEsol": 3.11, "LDA": 3.33, "HSE06": 4.53}}, "layered hexagonal (held flat)": {"r²SCAN+rVV10": {"a_A": 3.358, "c_A": 4.294, "c_over_a": 1.279, "mean_u": 0.5, "least_and_most_buckling_of_a_column_A": [0.0, 0.0], "volume_per_cation_site_A3": 20.97, "by_element": {"Al": {"coordination": 4.4, "bond_A": 1.951, "bader_charge_e": 2.52}, "Ga": {"coordination": 4.6, "bond_A": 2.014, "bader_charge_e": 1.7}, "Gd": {"coordination": 4.8, "bond_A": 2.225, "bader_charge_e": 1.85}, "N": {"coordination": 4.3, "bond_A": 1.965, "bader_charge_e": -2.39}}}, "r²SCAN": {"a_A": 3.362, "c_A": 4.305}, "PBEsol": {"a_A": 3.37, "c_A": 4.287}, "LDA": {"a_A": 3.343, "c_A": 4.248}, "gap_eV": {"r²SCAN+rVV10": 3.08, "r²SCAN": 3.1, "PBEsol": 2.55, "LDA": 2.69, "HSE06": 3.81}, "last_filled_and_first_empty_levels'_shifts_from_the_wurtzite_phase_eV": {"HSE06": [0.84, 0.12]}}, "rock salt": {"search": "PET-MAD relaxed 51 starts, of which 51 kept this phase, and r²SCAN+rVV10 refined 2.", "r²SCAN+rVV10": {"a_A": 4.163, "volume_per_cation_site_A3": 18.03, "by_element": {"Al": {"coordination": 5.7, "bond_A": 2.045, "bader_charge_e": 2.53}, "Gd": {"coordination": 6.0, "bond_A": 2.266, "bader_charge_e": 1.89}, "Ga": {"coordination": 5.5, "bond_A": 2.079, "bader_charge_e": 1.73}, "N": {"coordination": 5.6, "bond_A": 2.058, "bader_charge_e": -2.41}}}, "r²SCAN": {"a_A": 4.168}, "PBEsol": {"a_A": 4.168}, "LDA": {"a_A": 4.134}, "gap_eV": {"r²SCAN+rVV10": 3.23, "r²SCAN": 3.27, "PBEsol": 2.73, "LDA": 2.69, "HSE06": 3.96}, "last_filled_and_first_empty_levels'_shifts_from_the_wurtzite_phase_eV": {"HSE06": [0.51, -0.06]}}, "zinc blende": {"search": "PET-MAD relaxed 51 starts, of which 51 kept this phase, and r²SCAN+rVV10 refined 2.", "r²SCAN+rVV10": {"a_A": 4.453, "volume_per_cation_site_A3": 22.08, "by_element": {"Al": {"coordination": 4.0, "bond_A": 1.901, "bader_charge_e": 2.49}, "Gd": {"coordination": 4.0, "bond_A": 2.21, "bader_charge_e": 1.84}, "Ga": {"coordination": 4.0, "bond_A": 1.961, "bader_charge_e": 1.6}, "N": {"coordination": 3.8, "bond_A": 1.913, "bader_charge_e": -2.36}}}, "r²SCAN": {"a_A": 4.46}, "PBEsol": {"a_A": 4.462}, "LDA": {"a_A": 4.426}, "gap_eV": {"r²SCAN+rVV10": 3.54, "r²SCAN": 3.58, "PBEsol": 2.94, "LDA": 2.97, "HSE06": 4.22}, "last_filled_and_first_empty_levels'_shifts_from_the_wurtzite_phase_eV": {"HSE06": [-0.23, -0.54]}}}, "r²SCAN+rVV10_structure_of_the_wurtzite_phase": {"cell_A": [[9.51, 0.0, 0.0], [0.0, 10.982, 0.0], [0.0, 0.0, 10.132]], "fractional_positions": {"Al": "0.0002 0.0011 0.9996; 0.1642 0.2463 0.9992; 0.9982 0.1605 0.2491; 0.1652 0.4078 0.2423; 0.9962 0.9999 0.5000; 0.1581 0.2462 0.4972; 0.0007 0.1651 0.7496; 0.1630 0.4130 0.7579; 0.0067 0.5052 0.9948; 0.1591 0.7573 0.9965; 0.0042 0.6776 0.2472; 0.1631 0.9264 0.2487; 0.9973 0.5005 0.5080; 0.1638 0.7587 0.5044; 0.0006 0.6688 0.7510; 0.1651 0.9208 0.7501; 0.3315 0.0024 0.9996; 0.5006 0.2445 0.0007; 0.3303 0.1684 0.2477; 0.5051 0.3986 0.2427; 0.5078 0.2438 0.4960; 0.3319 0.1675 0.7489; 0.3333 0.4881 0.9982; 0.5006 0.7578 0.9900; 0.4971 0.9284 0.2495; 0.4997 0.7589 0.5155; 0.4996 0.9230 0.7506; 0.8342 0.2447 0.9939; 0.6693 0.1585 0.2500; 0.6706 0.9985 0.4995; 0.8331 0.2474 0.5088; 0.6668 0.1643 0.7490; 0.8368 0.4152 0.7521; 0.6648 0.4981 0.9899; 0.8374 0.7529 0.9943; 0.8388 0.9197 0.2484; 0.6709 0.4969 0.5167; 0.8353 0.7505 0.5098; 0.6681 0.6692 0.7505; 0.8344 0.9187 0.7500", "Ga": "0.3320 0.0032 0.4991; 0.5012 0.4101 0.7570; 0.3296 0.6697 0.7605; 0.6673 0.0001 0.0013", "Gd": "0.3257 0.6655 0.2330; 0.3346 0.4937 0.4987; 0.8420 0.4136 0.2493; 0.6640 0.6728 0.2529", "N": "0.9997 0.0026 0.1884; 0.1596 0.2436 0.1876; 0.9941 0.1633 0.4402; 0.1374 0.4047 0.4279; 0.9992 0.0010 0.6886; 0.1655 0.2503 0.6880; 0.0012 0.1645 0.9365; 0.1641 0.4109 0.9426; 0.0304 0.5197 0.1786; 0.1460 0.7729 0.1798; 0.0000 0.6673 0.4417; 0.1601 0.9210 0.4385; 0.0037 0.5019 0.6965; 0.1616 0.7557 0.6933; 0.0007 0.6689 0.9354; 0.1665 0.9211 0.9374; 0.3296 0.0059 0.1905; 0.5033 0.2352 0.1888; 0.3320 0.1749 0.4373; 0.5311 0.4031 0.4302; 0.3317 0.0022 0.6928; 0.5002 0.2436 0.6854; 0.3321 0.1676 0.9389; 0.5006 0.4092 0.9451; 0.3370 0.4647 0.1872; 0.4975 0.7800 0.1698; 0.3341 0.6905 0.4549; 0.5051 0.9193 0.4402; 0.3286 0.4976 0.7170; 0.5008 0.7560 0.7031; 0.3296 0.6648 0.9590; 0.4951 0.9227 0.9352; 0.6693 0.9970 0.1957; 0.8332 0.2256 0.1792; 0.6728 0.1621 0.4407; 0.8337 0.4160 0.4720; 0.6681 0.9994 0.6888; 0.8338 0.2475 0.6966; 0.6658 0.1685 0.9356; 0.8384 0.4159 0.9448; 0.6479 0.4895 0.1708; 0.8518 0.7621 0.1795; 0.6643 0.6662 0.4768; 0.8339 0.9127 0.4403; 0.6688 0.5000 0.7038; 0.8363 0.7524 0.6963; 0.6678 0.6689 0.9415; 0.8374 0.9178 0.9371"}}, "run_times": ["one phase's search with PET-MAD, and its r²SCAN+rVV10 relaxations in our DFT code, 6 runs (96 atoms): 114 to 203 s each on 8 vCPUs (AMD EPYC 9755, Intel Xeon).", "one route's r²SCAN+rVV10 relaxations and elastic bands in our DFT code, with starts and steps from PET-MAD (96 atoms): 862 s on 8 vCPUs (AMD EPYC 9755).", "r²SCAN+rVV10 single points in our DFT code, with a search for lower electronic states and Bader charges (96 atoms): 659 s on 8 vCPUs (AMD EPYC 9755).", "the phases, bands and saddle relaxed again in r²SCAN, in our DFT code, with steps from PET-MAD (96 atoms): 427 s on 8 vCPUs (AMD EPYC 9755).", "r²SCAN single points in our DFT code, with a search for lower electronic states (96 atoms): 282 s on 8 vCPUs (AMD EPYC 9755).", "the phases, bands and saddle relaxed again in PBEsol, in our DFT code, with steps from PET-MAD (96 atoms): 301 s on 8 vCPUs (AMD EPYC 9755).", "PBEsol single points in our DFT code, with a search for lower electronic states (96 atoms): 183 s on 8 vCPUs (AMD EPYC 9755).", "the phases, bands and saddle relaxed again in LDA, in our DFT code, with steps from PET-MAD (96 atoms): 316 s on 8 vCPUs (AMD EPYC 9755).", "LDA single points in our DFT code, with a search for lower electronic states (96 atoms): 162 s on 8 vCPUs (AMD EPYC 9755).", "HSE06 single points in our DFT code, with a search for lower electronic states (96 atoms): 34 s on one H100."]}